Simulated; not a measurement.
{"material": "amorphous Si₆₃Y₂₅Al₁₂ oxide", "nominal_atomic_percent": {"Al": 4.26, "O": 64.48, "Si": 22.38, "Y": 8.88}, "how_its_cells_were_made": "The learned potential PET-MAD-S 1.6 cooled 6 melts of about 100 atoms (starting temperature 3900 to 4200 K) at 85 to 92 K/ps, with its pressure corrected to DFT's, to 45% of their starting temperature, and then to 300 K in a few ps. VASP, in r²SCAN+rVV10 without spin, then relaxed each glass's atoms and volume at 0 K. Springs kept the hot anions from pairing. So fast a quench leaves more disorder than a real glass has, and the composition may really crystallise or unmix.", "cell": "Number 5 of 6. One cell's values scatter about the glass's.", "atoms_in_the_cell": {"Al": 5, "O": 65, "Si": 22, "Y": 9}, "structure": {"method": "A learned potential's quench, last relaxed in r²SCAN+rVV10 by our DFT code.", "cubic_cell_side_angstrom": 11.058, "positions_angstrom": {"Al": [[8.53, 10.0, 0.25], [10.55, 5.92, 5.51], [7.52, 5.7, 10.26], [6.97, 3.88, 3.07], [4.79, 4.58, 0.32]], "O": [[0.58, 5.18, 6.71], [4.93, 6.46, 4.02], [8.31, 0.73, 0.44], [4.44, 7.87, 6.23], [1.4, 9.4, 9.64], [6.27, 3.61, 7.14], [4.59, 5.76, 1.57], [3.13, 2.45, 2.94], [6.81, 9.65, 0.27], [7.01, 5.56, 2.63], [0.14, 4.8, 1.45], [5.98, 0.67, 9.39], [7.45, 2.89, 1.66], [7.7, 3.56, 4.62], [10.41, 4.87, 4.11], [4.32, 1.07, 7.28], [9.12, 5.9, 6.5], [2.35, 3.73, 8.13], [4.28, 11.01, 5.04], [3.54, 9.42, 8.18], [0.04, 7.48, 5.13], [1.69, 1.7, 0.87], [6.3, 1.55, 5.53], [4.47, 8.27, 10.95], [1.89, 0.31, 3.28], [10.93, 0.77, 5.58], [1.69, 9.58, 5.0], [8.69, 10.48, 5.83], [9.85, 2.72, 0.81], [8.7, 2.83, 9.11], [10.43, 6.93, 2.56], [7.91, 6.11, 8.59], [6.74, 9.12, 4.59], [5.28, 0.83, 2.38], [9.27, 9.13, 1.57], [5.88, 8.0, 2.08], [10.86, 9.44, 6.86], [0.63, 2.6, 3.23], [10.99, 7.24, 9.09], [1.73, 5.67, 3.31], [9.12, 5.1, 10.75], [9.1, 1.32, 3.02], [0.3, 4.05, 10.08], [3.2, 0.47, 9.62], [6.2, 4.53, 10.29], [1.89, 7.84, 6.94], [4.43, 2.69, 9.33], [9.69, 9.5, 10.04], [1.64, 0.17, 7.62], [7.87, 8.26, 6.93], [0.57, 9.25, 2.67], [9.78, 0.58, 7.96], [8.64, 2.42, 6.52], [6.45, 6.19, 6.29], [3.66, 6.77, 8.54], [6.88, 7.06, 10.97], [10.9, 2.98, 7.56], [3.34, 4.93, 10.46], [5.27, 3.46, 3.35], [1.89, 3.06, 5.66], [0.42, 8.02, 0.41], [3.27, 9.12, 2.87], [4.03, 5.24, 6.03], [4.67, 2.91, 0.85], [6.25, 10.34, 6.84]], "Si": [[7.39, 9.51, 5.99], [0.19, 5.57, 2.86], [5.33, 0.42, 6.16], [1.91, 9.73, 3.35], [4.68, 2.28, 2.35], [5.01, 6.48, 5.63], [10.62, 8.34, 1.81], [7.8, 6.66, 7.06], [10.09, 10.84, 6.55], [1.23, 3.71, 6.99], [1.69, 1.73, 2.45], [8.73, 1.82, 1.58], [6.0, 8.29, 0.41], [2.36, 10.39, 8.76], [3.41, 7.96, 7.48], [0.82, 8.56, 5.98], [10.33, 4.14, 0.27], [4.55, 1.13, 8.91], [9.49, 2.16, 7.9], [5.68, 6.45, 2.56], [11.01, 8.6, 9.96], [7.11, 2.87, 6.01]], "Y": [[2.18, 0.77, 5.67], [6.91, 2.28, 10.35], [2.82, 7.11, 10.61], [3.15, 4.39, 4.16], [9.99, 2.5, 4.49], [4.5, 4.56, 8.16], [10.17, 5.36, 8.61], [2.3, 2.92, 10.26], [5.25, 9.93, 3.25]]}}, "density": {"method": "The volume that VASP's r²SCAN+rVV10 gave after the learned potential's quench.", "known_error": "It was 4% from the measured density (root mean square) in 45 oxide glasses and dense films.", "g_per_cm3": 3.18}, "thermal_conductivity": {"method": "Calculated by the harmonic theory of Allen and Feldman, in r²SCAN+rVV10 without spin, by our plane-wave PAW DFT code. That relaxed the cell's atoms again at its volume, to 0.003 eV/Å, and found its force constants by perturbation theory, at 500 eV and Γ. They were interpolated to 4×4×4 wavevectors, with the long-ranged forces of the Born charges. A mode's diffusivity sums its couplings to the others by the heat flux, and we gave that sum's delta function a Gaussian's standard deviation of 1.4 meV, which is four spacings of the lower half of the modes. The modes have Bose–Einstein statistics, and the structure is frozen at every temperature. Anharmonicity, the long free paths of sound waves, any electrons' heat and a film's interfaces are left out.", "known_error": "It usually reads low, and it failed its check on films. For about 55 bulk oxide glasses at room temperature, it gave a median 0.8 of the measured value, and 0.65 to 1.1 for eight in ten. About a quarter of those were measured as diffusivities, which we multiplied by our own heat capacities. For 19 oxide and nitride films the median was 0.8 too, but that range was 0.5 to 1.6, and it predicted the changes between one laboratory's films no better than assuming none. In–Zn and In–Ga–Zn oxides read 0.45 to 0.75, and no oxide of Hf or Zr could be checked. Other temperatures are nearly unchecked, and the cold values can be much lower still, as Si₃N₄'s was at 100 K.", "cautions": ["Some of these results are doubtful; see the notes after them."], "at_300_k_w_per_m_k": 0.806, "along_x_y_and_z_at_300_k_w_per_m_k": [0.855, 0.767, 0.798], "by_temperature_w_per_m_k": {"100 K": 0.441, "150 K": 0.585, "200 K": 0.684, "250 K": 0.754, "300 K": 0.806, "400 K": 0.878, "500 K": 0.922, "600 K": 0.952}, "notes_on_the_results": {"cautions": ["In this cell, some interpolated modes away from Γ are imaginary, and are left out.", "In this cell, halving or doubling the Gaussian changes the value at 100 K by 15%."]}}, "dielectric_response": {"method": "Perturbation theory in r²SCAN+rVV10 by our DFT code, on a shifted 2×2×2 mesh, with the ions' part from the harmonic modes at Γ. One soft mode can dominate that part in a cell.", "known_error": "These weren't themselves checked against measurements. In 356 oxide cells both constants were a median 2% above those of a method in VASP, whose static constant erred by about 25% against measured oxides. That one was 1.6 to 1.8 times too high for five of nine films with much La or Zr, and only 0.4 to 0.6 of the four highest measured constants, those of Nb₂O₅, SrTa₂O₆, LaLuO₃ and a bismuth borate.", "electronic_dielectric_constant": 2.68, "static_dielectric_constant": 9.04, "mean_born_charges_e": {"Al": 2.7, "O": -1.8, "Si": 3.24, "Y": 3.58}}, "run_times": ["r²SCAN+rVV10 relaxation, perturbation theory with a field and Allen–Feldman sums in our DFT code (101 atoms): 462 s on 16 vCPUs (AMD EPYC)."]}